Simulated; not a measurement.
{"formula": "Ba2Gd2O5", "space_group": "P4mm", "property": "Bader charges", "method": {"name": "r²SCAN, with Bader's analysis of the density", "program": "our DFT code", "known_error": "In our tests on over 100 crystals, our DFT code's and VASP's mean charges of an element differed by 0.01 e in the median, and by about 0.3 e at most, in perchlorates, where our DFT code's match a calculation with all the electrons."}, "notes": ["A Bader charge is not an oxidation state: in a salt it's usually smaller, and in an alloy it also counts how the atoms share the space.", "Our own script averages the atoms' charges, and gives any maximum of the density on a bond between two like atoms of a non-metal or metalloid to those atoms.", "The remaining notes are on the crystal's structure and ground state.", "The gap in r²SCAN is typically 20 to 30% too narrow, by our tests.", "r²SCAN can choose the wrong magnetic order, or give one to a crystal that really has none."], "caution": "The crystal's structure or ground state is in some doubt; see the notes after the results.", "values": {"mean_charges_e": {"Ba": 1.53, "Gd": 2.03, "O": -1.43}, "mean_basin_volumes_Å3": {"Ba": 25.9, "Gd": 16.4, "O": 17.2}}, "structure": {"cell": {"a": 4.452, "c": 8.591}, "sites": [["Ba", "1a", 0, 0, 0], ["Ba", "1a", 0, 0, 0.4594], ["Gd", "1b", 0.5, 0.5, 0.1974], ["Gd", "1b", 0.5, 0.5, 0.6958], ["O", "1b", 0.5, 0.5, 0.9467], ["O", "2c", 0.5, 0, 0.2131], ["O", "2c", 0.5, 0, 0.6284]], "relaxed_in": "r²SCAN", "starting_structure": "a calculated one from the Alexandria database"}, "ground_state": {"method": "r²SCAN", "program": "our DFT code", "energy_above_hull_meV_per_atom": 105, "magnetic_order": "antiferromagnetic"}, "notes_on_the_results": {"notes": ["The remaining notes are on the crystal's structure and ground state.", "Another structure of this formula, one built by analogy in space group Pbam, lies 55 meV per atom below the crystal."]}, "run_times": {"this_property": ["Our DFT code, r²SCAN single point with Bader charges (18 atoms, 108 k-points, spin-polarised): 44 s on 4 vCPUs (AMD EPYC)."]}}